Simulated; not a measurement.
{"formula": "Cs2Tl2Te2Se", "space_group": "C2/m", "property": "Bader charges", "method": {"name": "r²SCAN+rVV10, with Bader's analysis of the density", "program": "our DFT code", "known_error": "In our tests on over 100 crystals, our DFT code's and VASP's mean charges of an element differed by 0.01 e in the median, and by about 0.3 e at most, in perchlorates, where our DFT code's match a calculation with all the electrons."}, "notes": ["A Bader charge is not an oxidation state: in a salt it's usually smaller, and in an alloy it also counts how the atoms share the space.", "Our own script averages the atoms' charges, and gives any maximum of the density on a bond between two like atoms of a non-metal or metalloid to those atoms.", "Electrons between the atoms, as in an electride, count as an atom's unless the density has a maximum there.", "The values leave out spin–orbit coupling."], "caution": "The crystal's structure or ground state is in some doubt; see the notes after the results.", "values": {"mean_charges_e": {"Cs": 0.79, "Tl": 0.42, "Te": -0.78, "Se": -0.86}, "mean_basin_volumes_Å3": {"Cs": 41.7, "Tl": 32.1, "Te": 51.9, "Se": 39.4}}, "structure": {"cell": {"a": 16.027, "b": 4.799, "c": 9.294, "beta": 123.61}, "sites": [["Cs", "4i", 0.4466, 0, 0.6762], ["Tl", "4i", 0.1923, 0, 0.085], ["Te", "4i", 0.17, 0, 0.7246], ["Se", "2a", 0, 0, 0]], "relaxed_in": "r²SCAN+rVV10", "starting_structure": "a calculated one from the Alexandria database"}, "ground_state": {"method": "r²SCAN+rVV10", "program": "our DFT code", "energy_above_hull_meV_per_atom": 43, "magnetic_order": "none"}, "notes_on_the_results": {"notes": ["The basins leave out 2% of the cell, where the density is under 0.001 electrons per bohr³.", "The remaining notes are on the crystal's structure and ground state.", "The ground state's bands, in r²SCAN+rVV10, touch or overlap only slightly, and that functional can close a real gap."]}, "run_times": {"this_property": ["Our DFT code, r²SCAN+rVV10 single point with Bader charges (7 atoms, 300 k-points): 17 s on 16 vCPUs (Intel Xeon)."]}}